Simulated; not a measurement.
{"formula": "Ca3LaGe2", "space_group": "Pmc2_1", "property": "relaxed structure and formation energy", "method": {"name": "r²SCAN", "program": "dft", "known_error": "On alloys and other crystals with few anions or none in our tests, it missed measured formation enthalpies by 0.05 eV per atom and volumes by 1.5% on average. Its competing phases and elements may have used any of our builds. Put on one zero, their energies agreed within 0.13 meV per atom in nine of ten, but about one magnetic run in fifty ended in another state."}, "notes": ["A learned potential took the relaxation's first steps, and DFT finished it. No distortion of lower symmetry was looked for, except any that an order of spins or orbitals brings, so the crystal may be unstable against one.", "The hull is built from a list of measured and predicted phases of these elements, in the same method. Most of those were relaxed by a learned potential and then loosely by DFT, which in a few left the potential's cell as it was.", "The states at the Fermi level are averaged over about 0.1 eV.", "A label such as Ca1 counts that element's sites, in the structure's order.", "The formation energy is relative to fcc Ca, double hcp La and diamond Ge.", "Our list of phases has no other structure of this formula, so none was compared.", "r²SCAN can give a metal moments that are too large, or that the real one lacks, and can choose the wrong order."], "structure": {"cell": {"a": 4.73, "b": 9.167, "c": 7.923}, "sites": [["Ca", "2a", 0, 0.0889, 0], ["Ca", "2a", 0, 0.3164, 0.3725], ["Ca", "2b", 0.5, 0.1705, 0.6639], ["La", "2b", 0.5, 0.4229, 0.0474], ["Ge", "2a", 0, 0.3653, 0.7597], ["Ge", "2b", 0.5, 0.141, 0.2742]], "relaxed_in": "r²SCAN", "before_relaxation": {"source": "a calculated one from the Alexandria database", "space_group": "Pmc2_1", "cell": {"a": 4.815, "b": 9.269, "c": 7.735}, "sites": [["Ca", "2a", 0, 0.0819, 0], ["Ca", "2a", 0, 0.3153, 0.3747], ["Ca", "2b", 0.5, 0.171, 0.6732], ["La", "2b", 0.5, 0.4338, 0.0492], ["Ge", "2a", 0, 0.3651, 0.7722], ["Ge", "2b", 0.5, 0.1464, 0.2684]]}}, "values": {"formation_energy_eV_per_atom": -0.694, "energy_above_hull_meV_per_atom": 42, "cohesive_energy_eV_per_atom": 3.68, "band_gap_eV": 0.0, "states_at_fermi_level_per_eV_per_atom": 0.28, "unenhanced_sommerfeld_coefficient_mJ_per_K2_per_mol_of_atoms": 0.65, "density_g_per_cm3": 3.91, "volume_Å3_per_atom": 28.63, "magnetic_order": "ferromagnetic", "kind_of_order_is_decided_in_this_method": true, "net_moment_μB_per_formula_unit": 0.97, "dimensions_of_bonding": 3, "is_polar": true, "nearest_neighbours_Å": {"Ca–Ge": 2.96, "La–Ge": 3.15}, "neighbours": {"Ca1": "5 Ge (1 at 3.17, 2 at 3.25 and 2 at 3.64 Å), 6 Ca at 3.60 to 3.85 Å and 2 La at 3.89 Å", "Ca2": "4 Ge (2 at 2.96, 1 at 3.05 and 1 at 3.10 Å), 4 Ca (2 at 3.57, 1 at 3.61 and 1 at 3.85 Å) and 4 La (2 at 3.63 and 2 at 3.64 Å)", "Ca3": "4 Ge (1 at 2.99, 2 at 3.06 and 1 at 3.10 Å), 6 Ca (2 at 3.57, 2 at 3.60 and 2 at 3.64 Å) and 2 La at 3.82 and 3.84 Å", "La": "5 Ge (1 at 3.15, 2 at 3.33 and 2 at 3.49 Å) and 8 Ca at 3.63 to 3.89 Å", "Ge1": "5 Ca at 3.05 to 3.17 Å and 4 La (2 at 3.33 and 2 at 3.49 Å)", "Ge2": "8 Ca (6 at 2.96 to 3.25 and 2 at 3.64 Å) and 1 La at 3.15 Å"}, "lowest_mixture_of_other_formulas": [{"formula": "Ca2Ge", "space_group": "Pnma", "share_of_atoms": 0.625, "formation_energy_eV_per_atom": -0.723, "structure_is_from": "the Materials Project"}, {"formula": "La4Ge3", "space_group": "I-43d", "share_of_atoms": 0.292, "formation_energy_eV_per_atom": -0.974, "structure_is_by_analogy": true}, {"formula": "Ca", "share_of_atoms": 0.083}], "energy_above_that_mixture_meV_per_atom": 42}, "notes_on_the_results": {"notes": ["The relaxed crystal is itself among the listed phases, one from Alexandria.", "It has no gap, as the valence and conduction bands overlap, by at least 0.27 eV."]}, "run_times": {"relaxation_and_ground_state": ["The learned potential PET-MAD, first guess at the structure, which DFT may not use (12 atoms): 12 s on 4 vCPUs (AMD EPYC).", "r²SCAN single point, 5 runs (12 atoms): from 14 s (108 k-points, light settings) to 41 s (112 k-points, spin-polarised, light settings) on 4 vCPUs (Intel Xeon), summing to 2.5 min.", "r²SCAN single point, 13 runs (spin-polarised): from 15 s (12 atoms, 128 k-points, light settings) to 76 s (24 atoms, 140 k-points) on 16 vCPUs (Intel Xeon), summing to 8.3 min.", "r²SCAN relaxation (12 atoms, 108 k-points, spin-polarised, 8 steps): 55 s on 16 vCPUs (Intel Xeon).", "r²SCAN single point with band energies, 3 runs (12 atoms, 280 k-points, spin-polarised): from 48 s (bands at 27 k-points) to 93 s (bands at 142 k-points) on 16 vCPUs (Intel Xeon), summing to 3.5 min.", "Together these used 3.6 vCPU-hours."]}}